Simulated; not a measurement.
{"fragment": "TiCpCl", "formula": "TiC5H5Cl", "abbreviations": {"Cp": "cyclopentadienyl, C5H5"}, "face": "C49-TiSi₂(021)", "about": "Part of a network of reactions for the thermal atomic layer deposition of TiSi2 on itself. The slab was cut from the crystal at rev-vdW-DF2's lattice (a = 3.537, b = 13.585, c = 3.572 Å), and is 8.6 Å thick, with its lowest 56% of atoms held and Si outermost. In rev-vdW-DF2 it had the lowest surface energy, by only 0.1%, of 34 endings of 9 low-index faces that aren't polar, each in its smallest cell, at chemical potentials midway between those of the film's equilibria with its two neighbouring solids. In rev-vdW-DF2's tests of this slab with Cl, CO and an adatom, a finer k-mesh than the energies' moved an energy of adsorption by up to 0.010 eV (0.7%), a wider cell (where the site was the same) by 0.01 eV (0.8%), and more held layers by 0.04 eV (3.3%), where the percentages are of those energies' mean size. By rev-vdW-DF2's static energies this ending would take up more Si even at the film's Si-poor limit, so a lone fragment here binds to a face that would probably be partly covered. The solid TiSi2 of a cycle's reactions is the usual form, against which this one's static energy is -0.015 eV an atom in rev-vdW-DF2. The film is taken to be this form of the crystal, though it may grow in another, or be amorphous.", "method": "Plane-wave PAW DFT. rev-vdW-DF2 made the structures and vibrations, from starts that learned potentials proposed, and r²SCAN+rVV10, optB88-vdW and RPBE are single points on those structures. optB88-vdW is close kin to rev-vdW-DF2, so their agreement shows little, and RPBE has no dispersion, so it binds large fragments too weakly. A star marks what is adsorbed. Each fragment is alone in its cell on a clean face, where a film that grows is crowded and rough. Energies are electronic, with no zero-point energy unless they say so. The slab is Ti30Si60, with its lowest 50 atoms held, in a cell of 1.36 nm² by 27.5 Å, with a dipole correction. Its k-mesh is 2×2 shifted for structures and 3×3 for energies, which are extrapolated from a Gaussian smearing of 0.2 eV. Each energy had a search for lower electronic states. rev-vdW-DF2's also tested for a magnet, and the other methods have spin only where it found one. Free molecules and solids were relaxed in rev-vdW-DF2 too, in cells and meshes of their own, and each method has one cutoff for them and the slab. Atoms count as bonded within 1.22 times the sum of their covalent radii plus 0.1 Å, and hollows of different stacking aren't told apart. Wavenumbers are with the slab held still, so by the reduced mass the stretch of a bond to one of its atoms is too low, by up to about half where that atom is much the lighter.", "search": "The learned potential PET-MAD relaxed 112 starts, which were made by docking it at random sites. It then tried 96 changes to the lowest. Another learned potential relaxed 144 more starts. DFT relaxed 5 of the proposed structures.", "known_errors": ["Against 9 binding energies of H, O and small molecules on Ru, Rh and Ir, derived from measurements, the mean absolute error was 0.33 eV (29% of the mean size) in rev-vdW-DF2, 0.49 (43%) in r²SCAN+rVV10, 0.33 (29%) in optB88-vdW and 0.29 (25%) in RPBE. In rev-vdW-DF2, all of them were too strong. RPBE's error is mostly that of NH₃ and two alkanes, which it binds too weakly or not at all. In rev-vdW-DF2, 7 differences between them of over 0.2 eV (0.61 on average) were 25% off, and 100% had the right sign. So rev-vdW-DF2 missed our pass mark (0.2 eV and 25%, with differences under 50% off and 85% right in sign). Trends between faces are barely tested. No measured case had a halogen, a precursor or a large ligand, or was on Mo or a compound.", "In all 26 whole reactions that were checked against tabulated enthalpies (of metal halides, carbonyls and RuO₄), all four methods put the way from the gaseous precursor to the film too far uphill, by a mean 1.6 to 1.9 eV a molecule (47% to 57% of the mean size). Their spread doesn't show this error, and how it's shared among the steps is unknown.", "A random 75 early fragments were searched again, about three times as hard and from another seed. In rev-vdW-DF2 that found a state over 0.1 eV lower (3% of a mean formation energy) in 6 of them, by at most 0.8 eV. The larger ones among them had had about 50 to 65 starts on PET-MAD, where later ones have 112."], "first_starts_that_became_something_else_on_PET-MAD": {"TiH(cyclo[CCHCHCHCH])Cl*": 3, "Ti(Cp)* + Cl*": 2}, "formation_energy_eV": {"reaction": "Ti(solid) + 5 CH4(g) + HCl(g) → TiCpCl* + 8 H2(g)", "rev-vdW-DF2": 1.6, "r²SCAN+rVV10": 2.01, "optB88-vdW": 1.49, "RPBE": 3.6, "range": "2.11 eV, 97% of their mean size (0.52 eV without RPBE)", "signs": "agree"}, "in_rev-vdW-DF2": {"bonded": "Ti to 3 Si and 3 Ti; Cl to 2 Ti", "bonds_to_the_slab_Å": {"Ti1–Si(s)": [2.44, 2.44, 2.86], "Ti1–Ti(s)": [3.33, 3.33, 3.33], "Cl12–Ti(s)": [2.58, 2.58]}, "own_bonds_Å": {"Ti1–C2": 2.34, "Ti1–C4": 2.36, "C2–C4": 1.42, "Ti1–C6": 2.37, "C4–C6": 1.42, "Ti1–C8": 2.36, "C6–C8": 1.42, "Ti1–C10": 2.34, "C2–C10": 1.42, "C8–C10": 1.42, "Ti1–Cl12": 2.33}, "bader_charge_e": 0.24, "bader_charges_e": {"Ti1": 1.36, "C2": -0.14, "C4": -0.14, "C6": -0.15, "C8": -0.14, "C10": -0.14, "Cl12": -0.71}, "work_function_eV": {"clean": 4.95, "with_it": 4.47}, "d_band_centre_of_the_bonded_atoms_when_clean_eV": 1.01, "largest_move_of_a_slab_atom_Å": 1.51, "wavenumbers_cm-1": "48 64 73 120 133 175 211 226 279 342 365 395 595 596 794 797 804 827 828 885 886 999 1004 1049 1050 1118 1246 1355 1357 1420 1422 3127 3129 3142 3142 3151", "poses_and_their_eV_above_it_on_the_structures_mesh": [["Ti to 3 Si and 3 Ti; Cl to 2 Ti", 0.0], ["Ti to 3 Si and 2 Ti; Cl to 1 Ti", 0.32], ["Ti to 2 Si and 2 Ti; Cl to 2 Ti", 0.32], ["Ti to 2 Si and 1 Ti; Cl to 1 Si and 1 Ti", 0.41], ["Ti to 3 Si and 2 Ti; Cl to 1 Si and 1 Ti", 0.55]], "structure_Å": "Ti1 0.00 0.00 0.99; C2 -0.46 0.67 3.19; H3 -0.46 1.73 3.42; C4 -1.57 -0.09 2.75; H5 -2.59 0.28 2.63; C6 -1.13 -1.42 2.52; H7 -1.75 -2.24 2.18; C8 0.25 -1.48 2.81; H9 0.88 -2.37 2.75; C10 0.67 -0.19 3.23; H11 1.69 0.09 3.50; Cl12 1.53 1.76 0.86; Si(s) 0.14 0.16 -1.86; Ti(s) -1.57 -1.82 -1.32; Ti(s) 0.01 2.66 -1.02; Ti(s) 2.64 0.38 -1.02; Si(s) -1.91 0.72 -0.34; Si(s) 0.99 -1.80 -0.34"}, "notes_on_the_results": {"doubts": ["It moves an atom of the slab by 1.51 Å, so it doesn't simply lie on the face as that was cut."]}, "run_times": ["a search for a fragment's poses with the learned potential PET-MAD (102 atoms): 778 s on 16 vCPUs (AMD EPYC).", "relaxations with a learned potential, and not DFT (102 atoms): 21 s on one shared H100.", "rev-vdW-DF2 relaxation of a slab, 6 runs (90 to 102 atoms): 52 to 976 s each on 16 vCPUs (AMD EPYC, Intel Xeon).", "rev-vdW-DF2 single point on a slab, with a search for lower electronic states, 3 runs (90 to 102 atoms): 22 to 428 s each on 16 vCPUs (AMD EPYC).", "r²SCAN+rVV10 single point on a slab, with a search for lower electronic states, 2 runs (90 to 102 atoms): 124 to 324 s each on 16 vCPUs (AMD EPYC, Intel Xeon).", "optB88-vdW single point on a slab, with a search for lower electronic states, 2 runs (90 to 102 atoms): 68 to 88 s each on 16 vCPUs (AMD EPYC, Intel Xeon).", "RPBE single point on a slab, with a search for lower electronic states, 2 runs (90 to 102 atoms): 38 to 46 s each on 16 vCPUs (AMD EPYC).", "rev-vdW-DF2 force constants of an adsorbate by finite differences in the DFT code, 2 runs (102 atoms): 749 to 1,170 s each on 16 vCPUs (Intel Xeon)."]}